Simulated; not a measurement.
{"material": "amorphous SiO₂/largely crystalline HfO₂ with an oxide layer of 75% Tl and 25% Lu", "family": "dipole layers between amorphous silica and largely crystalline hafnia", "design": {"dopant": "Tl", "codopant": "Lu", "share": 25}, "added_cations_1e14_per_cm2": {"Lu": 1.81, "Tl": 5.44}, "method": "Learned potentials made this structure. NEP89 quenched the two films, and PET-MAD relaxed them, and then, with every mass set to 25 u, melted the middle of the stack at 5000 K, held it at 3200 K for 4.5 ps, cooled it to 1400 K in 9 ps and then to 100 K, and relaxed it. r²SCAN at 500 eV (PAW, Γ point, dipole correction) then relaxed it for up to 12 steps, towards 0.12 eV/Å. Atoms tagged 0 stayed where the potentials put them, and those tagged 2 moved as one body. The undoped stacks' and crystalline oxides' values were calculated beforehand in the DFT code, with the same PAW files. A threshold shift is the vacuum step of a blank, which is the same stack with a layer of HfO₂, less this stack's.", "check_against_measurements": "This method missed its check: for six elements, differences between mean shifts were 0.32 V off, where 0.25 was allowed and predicting no change gives 0.44. That supports a large change's direction, and not its size. The other quantities are unchecked. No measured shift was compared for Lu. No measured shift was compared for Tl.", "limits": "There is no silicon channel, gate metal or fixed charge, and the layer was put at the interface by hand. The potentials have no explicit long-range electrostatics. PET-MAD's energies favour large dipoles more than r²SCAN's do, so it probably exaggerates differences between layers. The slab's free faces can set its gap. The melt's height is fixed by an assumed volume for each oxide, which the added thickness mostly repeats.", "note": "This is one small glass. Its step scatters from glass to glass by 0.6 to 1.2 V, depending on the layer, so only the mean of many is a prediction. A state's shares are as the DFT code divides it among the atoms, and another division would give other shares.", "zero_of_the_shifts": "The blank only adds HfO₂ to HfO₂, which should shift nothing, yet its vacuum step lies 0.26 ± 0.05 V from that of the stack with no layer, for an unknown cause. So the zero of these shifts is unsure by about that much, and those from the blank were mostly more negative than the measured ones.", "threshold_shift_of_all_cells_V": {"mean": -0.872, "standard_error": 0.071, "cells": 125, "mean_from_the_stack_with_no_layer": -0.607}, "r2SCAN": {"vacuum_step_hafnia_less_silica_eV": -1.663, "slab_gap_eV": 2.57, "highest_filled_state_shares": {"O": 0.6, "Si": 0.04, "Hf": 0.0, "Tl": 0.36, "Lu": 0.0}, "lowest_empty_state_shares": {"O": 0.33, "Si": 0.02, "Hf": 0.02, "Tl": 0.59, "Lu": 0.04}, "threshold_shift_V": -0.012, "largest_force_left_eV_per_angstrom": 0.061, "dopants": {"Lu": {"effective_coordination_number": 4.26, "oxygen_bond_angstrom": 2.143, "share_of_its_oxygens_on_Si": 0.33, "share_of_its_oxygens_on_Hf": 0.89}, "Tl": {"effective_coordination_number": 2.76, "oxygen_bond_angstrom": 2.535, "share_of_its_oxygens_on_Si": 0.76, "share_of_its_oxygens_on_Hf": 0.35}}, "Si_O_Si_bridges": 43, "oxygens_on_one_Si": 10, "O_O_bonds": 0}, "structure_from_the_learned_potentials": {"cell_angstrom": [10.5, 10.5, 29.0], "elements": "O O O Si O O O Si Si Si O O O O Si O O O O O O O O O O Si Si O O O Si Si O Si O O Si O O O Si Si Si O Si O O Si O O O O O O O O Si O Si O O Si Si O Si O Si Si O Si O O O Hf O O Hf O O Hf O O O Hf O O Hf Hf Hf O O Hf Hf O O O Hf Hf O O O O O O O Hf O Hf Hf Hf O O O O O O O Hf O O Hf O O Hf O Hf O O O Hf Hf O Hf O O O O O O O O Hf Hf O Tl Tl O Tl O O O Lu Tl Lu O Tl Tl O", "tags": "10011101101011011000001010011010111000100000101001110010001011000011011122122111111212222111221121222212211112121222111122112111111121211222212111111111111111", "positions_angstrom": [[8.427, 9.547, 12.349], [8.244, 7.063, 5.053], [1.873, 1.411, 6.873], [5.241, 3.414, 14.942], [4.182, 5.451, 12.176], [2.488, 6.214, 10.024], [1.326, 9.439, 7.142], [6.673, 6.292, 10.442], [9.479, 2.576, 9.422], [7.905, 9.722, 8.349], [5.662, 3.606, 13.317], [9.821, 8.393, 6.332], [7.37, 7.435, 11.306], [0.103, 4.529, 17.415], [4.308, 3.884, 6.262], [0.577, 9.923, 11.469], [4.782, 3.565, 10.521], [9.495, 9.501, 8.678], [7.973, 9.884, 5.138], [5.726, 4.216, 5.538], [7.394, 2.097, 5.406], [3.8, 10.243, 7.367], [1.534, 3.861, 12.254], [7.485, 3.846, 7.455], [7.446, 6.007, 9.095], [7.238, 3.66, 5.842], [0.405, 1.994, 6.622], [0.068, 2.467, 10.618], [6.705, 4.985, 11.441], [1.698, 5.361, 7.609], [4.08, 8.903, 12.699], [2.68, 9.256, 7.99], [2.31, 3.682, 9.704], [2.087, 10.394, 11.064], [8.179, 1.902, 10.004], [7.784, 0.582, 7.468], [1.443, 4.853, 6.078], [3.001, 4.612, 5.568], [1.648, 2.14, 15.528], [8.394, 4.509, 5.064], [8.338, 4.94, 8.313], [3.43, 1.327, 7.262], [1.965, 6.646, 8.548], [0.536, 7.417, 8.605], [7.202, 8.493, 12.508], [4.382, 4.26, 7.866], [9.316, 4.22, 9.345], [0.031, 8.687, 7.734], [7.431, 8.528, 7.31], [2.45, 9.705, 9.602], [3.115, 10.124, 12.352], [5.674, 9.162, 12.465], [0.649, 3.451, 5.985], [0.347, 5.81, 5.275], [6.975, 9.641, 9.609], [4.195, 2.248, 6.175], [9.213, 5.822, 5.59], [9.158, 5.789, 7.217], [5.313, 4.277, 11.888], [9.852, 1.128, 5.742], [3.898, 8.216, 14.191], [1.581, 2.925, 10.982], [8.248, 0.815, 5.914], [3.086, 7.684, 7.929], [8.273, 8.459, 5.895], [10.147, 2.132, 8.017], [3.795, 6.482, 10.941], [3.826, 3.435, 9.196], [3.798, 1.894, 8.734], [10.07, 9.488, 12.698], [3.462, 7.832, 11.683], [5.126, 6.591, 10.045], [9.206, 1.056, 21.671], [5.283, 9.893, 22.372], [4.749, 4.934, 15.437], [4.009, 2.75, 23.569], [5.482, 6.213, 22.059], [9.673, 9.842, 19.638], [9.475, 7.875, 21.224], [2.94, 2.821, 19.382], [2.377, 6.609, 16.754], [1.609, 9.985, 16.089], [7.184, 7.682, 13.922], [2.902, 7.776, 23.315], [7.973, 3.138, 18.836], [1.114, 4.426, 21.876], [5.376, 2.68, 22.029], [7.836, 1.013, 23.207], [0.445, 6.422, 21.859], [9.363, 2.522, 15.921], [1.586, 9.649, 20.232], [6.094, 2.608, 18.105], [2.662, 4.429, 23.178], [3.463, 9.731, 23.764], [8.925, 4.011, 21.315], [7.192, 6.755, 20.917], [0.044, 2.624, 22.136], [0.968, 9.962, 18.366], [6.082, 8.162, 22.861], [6.931, 6.001, 23.556], [3.869, 4.333, 21.533], [6.397, 4.399, 21.652], [0.09, 8.002, 17.981], [8.796, 9.534, 23.169], [1.208, 8.371, 22.406], [8.917, 8.034, 19.169], [2.651, 4.668, 18.593], [0.053, 1.05, 15.538], [7.692, 4.911, 19.838], [8.057, 7.635, 22.73], [10.444, 8.021, 13.222], [9.205, 2.683, 23.688], [4.975, 2.613, 19.863], [1.531, 2.759, 23.741], [1.633, 6.185, 23.62], [1.186, 0.767, 22.2], [10.185, 0.714, 17.491], [3.0, 8.506, 16.133], [4.859, 9.428, 19.948], [6.08, 4.871, 18.453], [10.294, 9.863, 21.607], [3.936, 7.803, 21.657], [0.911, 2.626, 19.983], [4.308, 5.6, 17.723], [6.22, 0.07, 23.946], [5.546, 9.373, 18.101], [1.478, 6.748, 20.093], [2.806, 8.88, 18.088], [9.22, 5.99, 19.179], [3.054, 8.269, 19.955], [1.021, 6.02, 18.187], [10.14, 0.156, 13.826], [7.968, 4.327, 23.054], [6.255, 0.672, 17.975], [6.5, 0.952, 21.642], [7.283, 8.424, 18.195], [4.334, 10.057, 16.401], [6.73, 2.766, 23.537], [9.361, 6.059, 23.066], [3.886, 0.954, 21.693], [4.087, 6.041, 23.578], [3.253, 1.318, 16.393], [2.762, 1.15, 23.34], [4.092, 2.878, 17.493], [8.405, 4.429, 15.397], [9.405, 7.625, 15.317], [6.428, 3.051, 15.996], [8.509, 2.204, 12.371], [4.259, 6.803, 19.203], [2.315, 1.482, 11.048], [4.924, 7.459, 16.66], [9.984, 2.714, 18.276], [1.684, 4.446, 14.576], [5.461, 6.824, 14.763], [2.369, 1.172, 18.279], [10.464, 5.982, 11.572], [5.984, 0.858, 10.598], [4.178, 2.238, 14.87]]}, "structure_after_r2SCAN": {"cell_angstrom": [10.5, 10.5, 29.0], "elements": "O O O Si O O O Si Si Si O O O O Si O O O O O O O O O O Si Si O O O Si Si O Si O O Si O O O Si Si Si O Si O O Si O O O O O O O O Si O Si O O Si Si O Si O Si Si O Si O O O Hf O O Hf O O Hf O O O Hf O O Hf Hf Hf O O Hf Hf O O O Hf Hf O O O O O O O Hf O Hf Hf Hf O O O O O O O Hf O O Hf O O Hf O Hf O O O Hf Hf O Hf O O O O O O O O Hf Hf O Tl Tl O Tl O O O Lu Tl Lu O Tl Tl O", "tags": "10011101101011011000001010011010111000100000101001110010001011000011011122122111111212222111221121222212211112121222111122112111111121211222212111111111111111", "positions_angstrom": [[8.414, 9.641, 12.256], [8.244, 7.063, 5.053], [1.873, 1.411, 6.873], [5.442, 3.46, 14.886], [4.26, 5.542, 12.173], [2.513, 6.186, 10.006], [1.326, 9.439, 7.142], [6.689, 6.366, 10.363], [9.496, 2.581, 9.43], [7.905, 9.722, 8.349], [5.8, 3.709, 13.259], [9.821, 8.393, 6.332], [7.474, 7.473, 11.198], [0.235, 4.61, 17.278], [4.308, 3.884, 6.262], [0.576, 9.976, 11.404], [4.745, 3.629, 10.516], [9.495, 9.501, 8.678], [7.973, 9.884, 5.138], [5.726, 4.216, 5.538], [7.394, 2.097, 5.406], [3.8, 10.243, 7.367], [1.63, 3.901, 12.223], [7.485, 3.846, 7.455], [7.413, 6.036, 9.007], [7.238, 3.66, 5.842], [0.405, 1.994, 6.622], [0.075, 2.52, 10.638], [6.729, 5.048, 11.34], [1.698, 5.361, 7.609], [4.081, 8.934, 12.601], [2.68, 9.256, 7.99], [2.286, 3.684, 9.644], [2.092, 10.434, 11.024], [8.212, 1.88, 10.013], [7.784, 0.582, 7.468], [1.443, 4.853, 6.078], [3.001, 4.612, 5.568], [1.868, 2.142, 15.352], [8.394, 4.509, 5.064], [8.338, 4.94, 8.313], [3.43, 1.327, 7.262], [1.965, 6.646, 8.548], [0.536, 7.417, 8.605], [7.215, 8.552, 12.367], [4.382, 4.26, 7.866], [9.296, 4.225, 9.357], [0.031, 8.687, 7.734], [7.431, 8.528, 7.31], [2.461, 9.721, 9.587], [3.122, 10.169, 12.308], [5.665, 9.151, 12.279], [0.649, 3.451, 5.985], [0.347, 5.81, 5.275], [6.97, 9.65, 9.606], [4.195, 2.248, 6.175], [9.213, 5.822, 5.59], [9.158, 5.789, 7.217], [5.361, 4.346, 11.841], [9.852, 1.128, 5.742], [3.956, 8.261, 14.091], [1.6, 2.96, 10.957], [8.248, 0.815, 5.914], [3.086, 7.684, 7.929], [8.273, 8.459, 5.895], [10.147, 2.132, 8.017], [3.802, 6.527, 10.915], [3.811, 3.441, 9.181], [3.798, 1.894, 8.734], [10.055, 9.528, 12.604], [3.382, 7.864, 11.634], [5.136, 6.707, 10.037], [9.367, 1.129, 21.546], [5.444, 9.965, 22.247], [4.857, 4.938, 15.379], [4.17, 2.823, 23.444], [5.643, 6.286, 21.934], [9.814, 9.912, 19.512], [9.636, 7.954, 21.102], [3.116, 2.863, 19.254], [2.527, 6.656, 16.664], [1.728, 10.01, 15.97], [7.189, 7.75, 13.785], [3.063, 7.848, 23.191], [8.149, 3.21, 18.71], [1.275, 4.499, 21.751], [5.537, 2.753, 21.904], [7.997, 1.086, 23.082], [0.606, 6.495, 21.734], [9.616, 2.631, 15.752], [1.725, 9.713, 20.108], [6.272, 2.663, 18.0], [2.823, 4.502, 23.054], [3.624, 9.803, 23.639], [9.086, 4.076, 21.195], [7.357, 6.824, 20.792], [0.205, 2.697, 22.011], [1.11, 10.022, 18.242], [6.242, 8.234, 22.736], [7.092, 6.073, 23.432], [4.029, 4.406, 21.409], [6.557, 4.471, 21.527], [0.248, 8.057, 17.856], [8.957, 9.607, 23.045], [1.369, 8.444, 22.281], [9.081, 8.096, 19.05], [2.803, 4.715, 18.482], [0.233, 1.097, 15.407], [7.85, 4.979, 19.718], [8.218, 7.708, 22.606], [10.378, 8.048, 13.113], [9.366, 2.756, 23.564], [5.15, 2.677, 19.747], [1.692, 2.832, 23.616], [1.793, 6.257, 23.495], [1.347, 0.84, 22.076], [10.329, 0.779, 17.355], [3.118, 8.547, 16.034], [5.011, 9.495, 19.815], [6.231, 4.931, 18.368], [10.454, 9.936, 21.483], [4.097, 7.876, 21.533], [1.068, 2.689, 19.849], [4.464, 5.653, 17.611], [6.381, 0.143, 23.822], [5.692, 9.412, 17.972], [1.642, 6.809, 19.98], [2.952, 8.942, 17.979], [9.399, 6.051, 19.086], [3.202, 8.331, 19.838], [1.177, 6.074, 18.079], [10.157, 0.16, 13.765], [8.129, 4.399, 22.93], [6.382, 0.726, 17.842], [6.66, 1.024, 21.518], [7.437, 8.48, 18.088], [4.47, 10.071, 16.289], [6.891, 2.838, 23.412], [9.522, 6.132, 22.942], [4.047, 1.026, 21.568], [4.248, 6.114, 23.453], [3.444, 1.354, 16.273], [2.922, 1.222, 23.215], [4.266, 2.918, 17.388], [8.681, 4.591, 15.404], [9.301, 7.951, 15.268], [6.657, 3.167, 15.923], [8.521, 2.228, 12.402], [4.413, 6.885, 19.069], [2.322, 1.515, 11.006], [5.062, 7.478, 16.515], [10.152, 2.773, 18.139], [1.819, 4.489, 14.522], [5.497, 6.823, 14.594], [2.518, 1.232, 18.143], [10.398, 6.008, 11.576], [5.999, 0.916, 10.55], [4.471, 2.209, 14.8]]}, "run_times": ["melt and quench of 2 cells with the learned potential PET-MAD, 64 runs (158 atoms): 1,978 to 5,809 s each on 4 vCPUs (AMD EPYC, Intel Xeon).", "r²SCAN relaxation, 126 runs (158 atoms): 113 to 1,008 s each on 16 vCPUs (AMD EPYC, Intel Xeon).", "HSE06 single point, 3 runs (158 atoms): 393 to 486 s each on 16 vCPUs (AMD EPYC)."]}